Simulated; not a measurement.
{"property": "binding energies and charge levels of a defect pair", "host": "zinc-blende GaAs", "formula": "GaAs", "space_group": "F-43m", "defect": "S on a site of As next to Sn on a site of Ga", "symbol": "S_As–Sn_Ga", "method": "The defects' values and the gaps are calculated by DFT, and not measured. The main ones are the hybrid HSE06's, with r²SCAN's beside them where those were obtained. The program is the DFT code, a plane-wave PAW code, at 420 eV, with one mean-value k-point in each supercell. In every functional the cell is held at r²SCAN's lattice, and the host's sites and the distances between them are r²SCAN's. At each charge r²SCAN relaxed many starts in the small cell (sites, bonds made or broken, spins and random moves), and the best of those in the main cell. HSE06 then relaxed the best few at the charges that might be stable, with further starts where a carrier might settle on one atom. In the main cell the lowest states' energies add r²SCAN's change from that k-point to a 2×2×2 mesh. Charged cells have Kumagai and Oba's correction (Phys. Rev. B 89, 195205), by our own code, with the static permittivity. Band edges are the perfect crystal's in the same functional, a hybrid's from a coarse mesh plus r²SCAN's change to a fine one, and they aren't shifted to the measured gap. As a check of the size, r²SCAN's lowest structures were relaxed again in the large cell. There is no spin–orbit coupling, dispersion term or vibrational energy. Each run's spin is collinear and fixed. Open shells with no net spin were tried only on dangling bonds in a covalent crystal, or where some moments had turned over by themselves. Holes on separate anions were mostly tried only with parallel spins, so their net spin is undecided.", "known_error": "Against 60 measured levels of pairs, most of them in Si and none a deep one in an oxide, this method's HSE06 missed by 0.09 eV on average and by at most 0.42, so close levels or spins may be in the wrong order, and 14 of the 60 came out metastable or at or beyond a band's edge. Against 18 measured binding energies HSE06 missed by 0.21 eV on average and by at most 0.74, nearly always binding too strongly. Other functionals' values weren't checked against measurements. Levels in wide-gap oxides and nitrides are probably less sure, since they move with the share of exact exchange. The large cell moved about 95% of r²SCAN's levels and bindings by 0.09 eV or less, though it tends to move a layered host's further. Searching 61 defects again, with three times the random moves, found a lower state in HSE06 for 5 of them, by 0.2 to 0.5 eV, and at 7 of 183 stable charges.", "definitions": "The two parts are nearest neighbours of their kinds of site, and an interstitial lies beside its partner or on an atom beside it. A binding energy is the separate parts' energy less the pair's, so it's positive where they attract. At a fixed charge the parts share it in the cheapest way that their counted states allow, which may leave a hole (h⁺) or an electron (e⁻) to the crystal. At a given Fermi level each has its own stable charge, and electrons come and go at that level. A neutral defect is the lowest of its neutral state and its charged ones with their carriers given to the crystal, at the band's edge or self-trapped. Each charge has the lowest sites, shape and spin that were found for it, so a level may join states on unlike sites. Levels are thermodynamic. Stable charges, structures and unlabelled values are HSE06's. A level at or just beyond an edge is of a localised state, and may lie inside the real gap, above all where HSE06's is too narrow. Another functional's values are for the same charges, from its own valence band, and may lie outside its own gap. They're left out where no such state was obtained in it, or its lowest isn't counted. A state isn't counted if a carrier has over 30% of its weight spread on the far half of the atoms, so shallow, hydrogen-like levels are missing, and such a donor or acceptor shows as charged across the gap. Nor is one in which the host breaks down at an extreme charge, by joining its anions with more holes than the parts bring or by further atoms leaving their sites, though most that have a milder charge's shape do count, as do most pairs with v_O at +2. Such states weren't searched in full. A state's energy is its cell's less the perfect cell's, with its electrons exchanged at the valence band's top and no reservoir for its atoms. Its nearest atoms are in Å from its middle. An atom's moment is the spin in its share of the cell, which can be a neighbour's dangling bond's. A small v is a vacancy.", "notes_with_values_in_HSE06_unless_they_name_another_method": [], "band_gap_eV": {"HSE06": 1.35, "r2SCAN": 0.96}, "binding_energies": {"at_fixed_charge": [{"reaction": "S_As(+1) + Sn_Ga(+1) → S_As–Sn_Ga(+2)", "binding_eV": {"HSE06": -0.48, "r2SCAN": -0.45, "r2SCAN_in_the_large_cell": -0.46}}, {"reaction": "S_As(+1) + Sn_Ga(+1) + 2 e⁻ → S_As–Sn_Ga(0)", "binding_eV": {"HSE06": 0.47}}], "by_fermi_level_in_HSE06": [{"fermi_level": "the valence band's top", "reaction": "S_As(+1) + Sn_Ga(+1) → S_As–Sn_Ga(+2)", "binding_eV": {"HSE06": -0.48}}, {"fermi_level": "mid-gap", "reaction": "S_As(+1) + Sn_Ga(+1) → S_As–Sn_Ga(+2)", "binding_eV": {"HSE06": -0.48}}, {"fermi_level": "the conduction band's bottom", "reaction": "S_As(+1) + Sn_Ga(+1) + 2 e⁻ → S_As–Sn_Ga(0)", "binding_eV": {"HSE06": 0.47}}], "between_neutral_defects_in_HSE06": {"binding_eV": {"HSE06": 0.47}, "with_their_carriers_in_the_crystal": ["S_As(+1)", "Sn_Ga(+1)"]}, "further_apart_in_r2SCAN": {"charge": 2, "about": "Some pairings beyond nearest neighbours, on the nearest pair's kinds of site, each relaxed once at its spin, with no search. A negative energy means that it's bound more strongly.", "pairings": [{"sites_apart_Å": 4.7, "energy_above_the_nearest_pair_eV": {"r2SCAN": -0.23}}]}}, "stable_charges_in_HSE06": [2, 0], "charge_transition_levels": [{"transition": "(+2/0)", "above_valence_band_eV": {"HSE06": 0.87, "r2SCAN": 0.65, "r2SCAN_in_the_large_cell": 0.65}, "below_conduction_band_in_HSE06_eV": 0.48}], "levels_of_metastable_charges_between": [{"transition": "(+2/+1)", "above_valence_band_eV": {"HSE06": 0.91, "r2SCAN": 0.64, "r2SCAN_in_the_large_cell": 0.65}, "below_conduction_band_in_HSE06_eV": 0.44}, {"transition": "(+1/0)", "above_valence_band_eV": {"HSE06": 0.84, "r2SCAN": 0.66, "r2SCAN_in_the_large_cell": 0.66}, "below_conduction_band_in_HSE06_eV": 0.51}], "parts_alone": {"S_As": {"stable_charges_in_HSE06": [1], "charge_transition_levels": []}, "Sn_Ga": {"stable_charges_in_HSE06": [1], "charge_transition_levels": []}}, "states": [{"method": "HSE06, with r²SCAN's change to the finer mesh in its energy", "charge": 2, "stable_for_fermi_levels_eV": [0.0, 0.87], "net_spin_μB": 0, "structure": "One Sn lies on a 4-fold site of Ga, with 1 S at 2.57 Å and 3 As at 2.58 Å. One S lies on a 4-fold site of As, with 3 Ga at 2.51 to 2.52 Å and 1 Sn at 2.57 Å. Those two atoms are 2.57 Å apart.", "energy_eV": {"HSE06": 1709.763}, "of_which_Kumagai_Oba_correction_eV": 0.373, "nearest_atoms": ["Sn -0.74 0.74 0.74", "S 0.74 -0.74 -0.74", "Ga 2.17 -2.17 0.76", "Ga 2.17 0.76 -2.17", "Ga -0.76 -2.17 -2.17", "As 0.80 2.21 2.21", "As -2.21 -0.80 2.21", "As -2.21 2.21 -0.80"]}, {"method": "HSE06, with r²SCAN's change to the finer mesh in its energy", "charge": 1, "stable_for_fermi_levels_eV": null, "net_spin_μB": 1, "structure": "One Sn lies on a 4-fold site of Ga, with 3 As at 2.62 to 2.63 Å and 1 S at 2.83 Å. One S lies 0.44 Å from a 4-fold site of As, with 3 Ga at 2.41 Å and 1 Sn at 2.83 Å. Those two atoms are 2.83 Å apart. Its largest moments, in μB, are 0.30 on Sn, 0.19 on S, 0.10 on As and 0.10 on As.", "energy_eV": {"HSE06": 1710.67}, "of_which_Kumagai_Oba_correction_eV": 0.099}, {"method": "HSE06, with r²SCAN's change to the finer mesh in its energy", "charge": 0, "stable_for_fermi_levels_eV": [0.87, 1.35], "net_spin_μB": 0, "structure": "One Sn lies 0.34 Å from a 4-fold site of Ga, with 3 As at 2.67 to 2.68 Å and 1 S at 3.15 Å. One S lies between the sites, with 3 Ga at 2.35 to 2.36 Å. A 4-fold site of As is empty, 2.11 Å from the Sn and 1.04 Å from the S. Those two atoms are 3.15 Å apart.", "energy_eV": {"HSE06": 1711.509}, "of_which_Kumagai_Oba_correction_eV": 0, "nearest_atoms": ["Sn -1.01 1.01 1.03", "S 0.80 -0.80 -0.82", "Ga -1.17 -1.71 -1.72", "Ga 1.71 1.17 -1.72", "Ga 1.71 -1.71 1.16", "As -2.71 -0.18 2.70", "As 0.18 2.71 2.70", "As -2.70 2.70 -0.18", "As 0.23 -3.12 -3.13", "As 3.13 -0.22 -3.13", "As 3.13 -3.13 -0.23"], "next_state_found": {"method": "HSE06", "higher_by_eV": {"HSE06": 0.54}, "net_spin_μB": 0, "structure": "One Sn lies between the sites, with 3 As at 2.61 Å and 3 Ga at 3.08 Å. One S lies on a 4-fold site of As, with 3 Ga at 2.38 Å. A 4-fold site of Ga is empty, 1.35 Å from the Sn and 2.53 Å from the S. Those two atoms are 3.88 Å apart."}}], "search": {"charges_tried": [-2, -1, 0, 1, 2, 3, 4], "r2SCAN_relaxations_in_the_small_cell": 333, "r2SCAN_relaxations_in_the_main_cell": 29, "HSE06_relaxations": 10}, "host_crystal": {"lattice": "relaxed in r²SCAN", "primitive_cell_Å": ["2.8335 -2.8335 0.0000", "-2.8335 0.0000 -2.8333", "2.8335 2.8335 0.0000"], "atoms_Å": ["Ga 0.0000 0.0000 0.0000", "As 1.4167 -1.4167 -1.4167"], "static_permittivity_in_r2SCAN_xx_yy_zz": [13.6, 13.6, 13.6], "supercells": {"small": {"atoms": 64, "nearest_image_Å": 11.3}, "main": {"atoms": 216, "nearest_image_Å": 17.0, "matrix": [[3, 6, 3], [3, 0, 3], [3, 0, -3]], "k_point": [0.23, -0.23, -0.25]}, "large": {"atoms": 440, "nearest_image_Å": 23.7}}}, "run_times": ["search of many r²SCAN relaxations, four at a time, in the small cell, 11 runs (64 atoms): 1,040 to 2,656 s each on 16 vCPUs (AMD EPYC).", "r²SCAN relaxation, in the main cell: 72 s on 32 vCPUs (AMD EPYC).", "r²SCAN relaxation, in the main cell, 30 runs: 6 to 29 s each on one H100.", "HSE06 band edges, in the primitive cell (2 atoms): 15 s on 32 vCPUs (AMD EPYC).", "r²SCAN band edges, in the primitive cell, 2 runs (2 atoms): 6 to 25 s each on 32 vCPUs (AMD EPYC).", "HSE06 relaxation, in the main cell, 11 runs: 16 to 49 s each on one H100.", "r²SCAN single point, in the main cell on 2×2×2 k-points: 273 s on 32 vCPUs (AMD EPYC).", "r²SCAN single point, in the main cell on 2×2×2 k-points, 11 runs: 10 to 21 s each on one H100.", "r²SCAN single point, in the main cell, 3 runs: 5 to 8 s each on one H100.", "r²SCAN relaxation, in the large cell, 4 runs: 14 to 33 s each on one H100."]}